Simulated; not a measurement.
{"subject": "Segregation of N to the coincidence interface of Ru(0001) with Ti-terminated TiN(111)", "series": ["Guests at the coincidence interface of Ru(0001) with Ti-terminated TiN(111), in which the guest changes", "N at the interfaces of Ru (hcp), in which the other material or the faces that meet changes"], "method": "Plane-wave PAW r²SCAN, at a cutoff of 510 eV, with no spin–orbit coupling, zero-point energy or entropy. The periodic cell has 187 sites and one guest for every 1.01 nm² of the interface, 10.8 Å from its images. Its size is fixed, and its second interface, whose atoms are held, is 12.9 Å away across the Ru. The learned potential PET-MAD proposed forms at the interface from 72 starts. r²SCAN relaxed 7 of those forms, mostly the likeliest to be lowest. The perfect crystal, in a cell of 96 sites, was searched likewise. The starts had the guest both on sites and in holes, and an atom that it replaces goes to the perfect crystal. A guest beside a vacancy wasn't tried, and a large one may lie lower there. Nor was it tried on the sites of the TiN or inside that, where it may lie lower. Relaxations ran to 0.015 eV/Å, looser than the program's default, on 4 k-points with a Gaussian smearing of 0.25 eV. Each energy is a single point on 25 k-points, at a smearing of 0.15 eV, with a search for lower electronic states, extrapolated to no smearing. In those the program solves a few k-points and interpolates to the rest, which isn't its default, and the search's trials take a coarser mesh. The other cells' meshes are about as dense. The other methods are such single points on r²SCAN's lowest structures, scaled to their own volume of Ru: PBEsol (480 eV, lengths × 0.9954) and RPBE (480 eV, lengths × 1.0116). Neighbours are an element's atoms up to 1.25 times as far as its nearest. A segregation energy is a form's energy less that of the guest's lowest form in the perfect crystal, so a negative one means that the interface binds it. Whether the guest would dissolve or precipitate isn't tested.", "known_errors": "In our tests on 6 cases at interfaces, twice the area moved the lowest segregation energy by 0.04 eV on average (8% of the mean size, and at most 0.11 eV), and the change in the work of separation by 0.07 eV on average (8% of the mean size, and at most 0.18 eV). Harder searches on other potentials found a form over 0.05 eV lower, in the bulk or at the interface, in none of 20 random cases, and on the faces in 4 of 20. None of those tests had a compound wire or SiO2. ", "lab_check": "Too few measurements could be compared to pass or fail our segregation energies at interfaces. Against the only one, a loosely measured enthalpy at Al's interface with Al₂O₃, r²SCAN bound the guest too weakly, by 57% of the measured size.", "clean_interface": {"method": "r²SCAN", "surface_cells_of_wire_and_partner": [16, 13], "angle_between_their_shortest_lattice_vectors_deg": 13.9, "wire_strain_percent": 0, "partner_principal_strains_percent": [0.3, 0.3], "wire_thickness_A": 12.9, "partner_thickness_A": 9.5, "wire_atoms_in_a_full_layer": 16, "wire_atoms_added_at_the_interface": 0, "wires_outer_layers": [{"atoms": 16, "spacing_from_the_partners_first_layer_A": 2.24}], "pairs_across_the_interface": {"Ru-N": {"shortest_A": 3.45}, "Ru-Ti": {"shortest_A": 2.41, "within_3.67_A": {"pairs_per_nm2": 53.3, "mean_A": 2.99}}}, "work_of_separation_J_m2": 5.19, "work_of_parting_one_layer_within_the_wire_J_m2": 4.95, "found_by": "learned potentials' searches over translations and the number of the wire's atoms, with the lowest forms relaxed in r²SCAN. The orientation and termination were chosen, and the interface was kept sharp."}, "in_the_perfect_crystal": [{"form": "interstitial", "r²SCAN": {"nearest_site_of_the_clean_cell_A": 1.89, "guest_to_neighbours_A": {"Ru": [2.0, 2.01, 2.01, 2.01, 2.01, 2.01]}, "guest_Voronoi_volume_A3": 8.1, "largest_move_of_the_host_A": 0.12, "guest_Bader_charge_e": -1.13}}, {"form": "interstitial", "r²SCAN": {"nearest_site_of_the_clean_cell_A": 1.5, "guest_to_neighbours_A": {"Ru": [1.84, 1.87, 1.87, 1.87]}, "guest_Voronoi_volume_A3": 9.5, "largest_move_of_the_host_A": 0.33, "guest_Bader_charge_e": -0.99, "above_the_lowest_eV": 0.19}}], "at_the_interface": [{"form": "interstitial, on the plane", "such_places_per_nm2": 2.96, "r²SCAN": {"nearest_site_of_the_clean_cell_A": 1.72, "guest_to_neighbours_A": {"Ru": [1.94, 2.0, 2.04], "Ti": [2.01, 2.14, 2.16]}, "guest_Voronoi_volume_A3": 8.6, "largest_move_of_the_host_A": 0.24, "guest_Bader_charge_e": -1.41, "segregation_energy_eV": -3.03}}, {"form": "interstitial, on the plane", "such_places_per_nm2": 0.99, "r²SCAN": {"nearest_site_of_the_clean_cell_A": 1.98, "guest_to_neighbours_A": {"Ru": [2.05, 2.05, 2.05], "Ti": [2.08, 2.08, 2.09]}, "guest_Voronoi_volume_A3": 9.4, "largest_move_of_the_host_A": 0.07, "guest_Bader_charge_e": -1.4, "segregation_energy_eV": -2.71}}, {"form": "interstitial, on the plane", "such_places_per_nm2": 2.96, "r²SCAN": {"nearest_site_of_the_clean_cell_A": 1.69, "guest_to_neighbours_A": {"Ru": [1.93, 1.97, 2.07], "Ti": [2.01, 2.03, 2.45]}, "guest_Voronoi_volume_A3": 8.9, "largest_move_of_the_host_A": 0.26, "guest_Bader_charge_e": -1.38, "segregation_energy_eV": -2.65}}, {"form": "interstitial, on the plane", "such_places_per_nm2": 2.96, "r²SCAN": {"nearest_site_of_the_clean_cell_A": 1.74, "guest_to_neighbours_A": {"Ru": [1.97, 1.99, 2.05], "Ti": [2.01, 2.16, 2.23], "N": [2.53]}, "guest_Voronoi_volume_A3": 9.2, "largest_move_of_the_host_A": 0.24, "guest_Bader_charge_e": -1.36, "segregation_energy_eV": -2.53}}, {"form": "interstitial, on the plane", "such_places_per_nm2": 2.96, "r²SCAN": {"nearest_site_of_the_clean_cell_A": 1.75, "guest_to_neighbours_A": {"Ru": [1.96, 1.98, 2.29], "Ti": [1.97, 2.05, 2.27], "N": [2.7, 2.95, 3.0]}, "guest_Voronoi_volume_A3": 9.3, "largest_move_of_the_host_A": 0.23, "guest_Bader_charge_e": -1.39, "segregation_energy_eV": -2.13}}, {"form": "interstitial, on the plane", "such_places_per_nm2": 2.96, "r²SCAN": {"nearest_site_of_the_clean_cell_A": 1.81, "guest_to_neighbours_A": {"Ru": [1.97, 2.0, 2.05], "Ti": [2.02, 2.02, 2.19], "N": [2.5]}, "guest_Voronoi_volume_A3": 8.4, "largest_move_of_the_host_A": 0.18, "guest_Bader_charge_e": -1.4, "segregation_energy_eV": -2.1}}], "lowest_form": {"segregation_energy_eV": {"r²SCAN": -3.03, "PBEsol": -2.98, "RPBE": -2.78}, "agreement": "The methods agree on the sign. In r²SCAN, PBEsol and RPBE the interface binds the guest. They span 0.25 eV, or 8% of the largest."}, "cohesion": {"method": "The cell is parted between its two materials by 13 Å of vacuum, with a dipole correction, and relaxed. The change in the work of separation is the guest's energy on the faces less that in its lowest form at the interface (Rice and Wang's measure), so a positive one strengthens it and a negative one embrittles it. This is ideal brittle parting, with no plasticity, and it matters only as far as the guest gathers there. r²SCAN relaxed 3 of the potential's forms on the faces. The two materials stay joined at the cell's second interface.", "lab_check": "This sort missed its lab check, of the sign of a guest's effect on adhesion. With the guest in the lowest form that counted on either face, r²SCAN (in some cases r²SCAN+rVV10) had the right sign in 12 of 13 cases where it lowers a measured adhesion, and in 6 of 11 where it raises one (3 of 11 before we found values on oxides' faces unsound, and stopped counting them). With the guest kept on the wire's face those were 9 of 13 and 9 of 11. Most of the measurements are loose, and a bare face can be far more reactive than a real one.", "doubts": ["Some of these results are doubtful; see the notes after them."], "with_the_guest_on_the_face_of_the_wire": {"form": "added, 1.0 Å beyond the outermost plane of the face of Ru", "r²SCAN": {"guest_to_neighbours_A": {"Ru": [1.91, 1.92, 1.92]}, "largest_move_of_the_host_A": 0.11, "guest_Bader_charge_e": -0.93, "change_in_work_function_eV": 0.07, "segregation_energy_eV": -3.13}, "change_in_work_of_separation_eV_per_guest": {"r²SCAN": -0.1, "PBEsol": -0.07, "RPBE": -0.26}, "at_this_coverage": {"r²SCAN": {"J_m2": -0.02, "percent_of_the_clean_work": -0.3}}, "agreement": "The methods agree on the sign. In r²SCAN, PBEsol and RPBE it lowers the work of this parting, which isn't the easiest. They span 0.19 eV, or 73% of the largest."}, "with_the_guest_on_the_face_of_the_other_material": {"form": "added, 1.1 Å beyond the outermost plane of the face of TiN", "r²SCAN": {"guest_to_neighbours_A": {"Ti": [1.93, 1.93, 1.93]}, "largest_move_of_the_host_A": 0.14, "guest_Bader_charge_e": -1.51, "change_in_work_function_eV": 0.04, "segregation_energy_eV": -4.52}, "change_in_work_of_separation_eV_per_guest": {"r²SCAN": -1.49, "PBEsol": -1.3, "RPBE": -1.59}, "at_this_coverage": {"r²SCAN": {"J_m2": -0.24, "percent_of_the_clean_work": -4.5}}, "agreement": "The methods agree on the sign. In r²SCAN, PBEsol and RPBE it lowers the work of separation of the interface. They span 0.29 eV, or 18% of the largest."}, "notes_on_the_results": {"doubts": ["In r²SCAN, PBEsol and RPBE, on the faces, the cell without the guest is magnetic, and the guest can change its moments.", "The clean Ru parts more easily within itself, so this isn't where the joint would break, and its own atoms may also gain by staying on the other face."]}}, "structure": {"about": "The lowest form at the interface, relaxed in r²SCAN, in Å, from the guest outwards. The interface is normal to z.", "cell": [[10.817, 0.0, 0.0], [-5.409, 9.368, 0.0], [5.409, -3.123, 22.366]], "atoms": "N 0.00 0.00 0.00; Ru -1.35 0.75 -1.17; Ru 0.13 -1.66 -1.10; Ti 1.49 -0.49 1.25; Ru 1.52 0.80 -1.10; Ti -1.40 -1.14 1.16; Ti -0.56 1.74 1.14; N 1.05 1.22 2.35; N 0.22 -1.64 2.36; N -1.83 0.54 2.32; Ru -2.63 -1.61 -1.10; Ru 0.14 -0.04 -3.29; Ru 0.16 3.11 -1.08; Ru 2.81 -1.57 -1.09; Ti 2.28 2.42 1.14; Ti 0.62 -3.30 1.17; Ti -0.20 0.05 3.56; Ti -3.44 1.07 1.14; N 3.17 -0.93 2.35; Ru -2.56 2.98 -1.11; Ru -1.19 2.30 -3.25; Ru -2.60 -0.06 -3.26; Ru -1.22 -2.37 -3.22; Ru -1.15 -3.91 -1.10; Ru -3.99 0.70 -1.19; Ru 1.51 2.32 -3.22; N -2.67 -2.36 2.33; N -1.04 3.43 2.30; Ru 1.49 -2.39 -3.22; Ru 2.82 -0.03 -3.23; Ru 4.13 0.81 -1.17; Ru 1.49 -3.97 -1.09; Ru 2.91 3.15 -1.10; Ti 2.73 0.77 3.53; Ti 1.90 -2.12 3.54; Ti 4.42 0.18 1.15; Ti 3.57 -2.63 1.13; Ti 0.62 2.93 3.53; Ti -1.03 -2.85 3.53; Ti -3.11 -0.67 3.51; Ti -2.29 2.23 3.51; Ti -2.33 -4.03 1.12; Ti -2.68 3.94 1.14; N 3.96 1.93 2.28; N 2.29 -3.77 2.33; N 1.46 -0.43 4.78; N 1.87 4.11 2.30; N -0.64 -4.51 2.31; N -0.63 1.74 4.76; N -1.46 -1.16 4.78; N -4.72 -0.19 2.28; N -3.96 2.73 2.26; Ru -1.21 0.73 -5.36; Ru -3.90 2.28 -3.30; Ru 0.15 -1.61 -5.36; Ru 1.50 0.75 -5.36; Ru -3.95 -2.38 -3.24; Ru 0.14 4.64 -3.22; Ru 5.44 -1.58 -1.09; Ru 4.18 -2.40 -3.24; N 2.28 2.45 4.75; N 0.63 -3.31 4.77; Ru 4.17 -3.98 -1.07; N -3.53 1.02 4.74; Ti 4.81 -1.40 3.52; Ti 3.54 3.65 3.51; Ru -2.56 -1.62 -5.38; Ru -5.23 3.08 -1.22; Ti 1.04 -4.99 3.50; Ru -2.56 4.62 -3.24; Ru 0.16 3.09 -5.38; Ti 1.02 1.26 6.01; Ru -5.31 -0.06 -3.28; Ti 0.20 -1.63 6.04; Ru 2.85 -1.61 -5.36; Ti -1.89 0.53 6.01; Ti -5.18 1.49 3.47; N 4.38 0.29 4.74; N 3.55 -2.59 4.77; N 5.24 -3.07 2.30; Ti -5.70 3.20 1.14; N -2.28 -4.04 4.76; Ru -2.54 3.08 -5.36; Ru -3.91 0.72 -5.37; N -2.71 3.91 4.75; Ti 3.96 -4.26 3.52; Ti 3.11 -0.90 6.01; Ti 6.50 -1.88 1.13; Ti -1.06 3.42 5.99; Ti -2.70 -2.36 6.00; N -0.27 0.05 7.24; Ti 3.94 1.97 5.99; Ti 2.29 -3.78 6.00; Ti 5.63 -4.76 1.14; Ru 0.16 -0.06 -7.54; Ti -0.63 -4.51 6.01; Ti -3.97 2.71 5.99; Ru -5.27 -1.62 -5.36; Ru -1.20 5.41 -5.35; N 2.69 0.80 7.19; Ru -5.26 4.65 -3.26; Ru -6.62 2.32 -3.29; N 1.88 -2.06 7.24; N 0.58 2.94 7.21; N -1.02 -2.86 7.24; N -2.33 2.22 7.18; N -3.15 -0.67 7.19; Ru -2.54 -0.07 -7.51; Ru -1.18 2.28 -7.52; Ru 6.87 -3.90 -1.07; Ru -1.18 -2.40 -7.52; N -5.62 3.17 4.74; Ru 1.51 2.30 -7.52; Ru 2.85 -0.05 -7.51; Ru 1.52 -2.39 -7.52; Ru -5.25 3.08 -5.38; N 6.47 -1.88 4.75; Ti 1.42 -0.32 8.37; Ti 6.04 -0.18 5.99; Ti 5.21 -3.06 6.00; Ti 6.89 -3.56 3.51; Ru -3.89 5.42 -5.35; Ru -6.63 0.74 -5.37; Ti -0.68 1.76 8.38; Ti -1.55 -1.22 8.37; N 4.79 -1.36 7.18; Ru -3.88 2.29 -7.50; N 5.62 -4.75 4.76; N 3.53 3.63 7.18; Ru -3.89 -2.40 -7.53; N 1.05 -5.00 7.19; Ru 0.17 4.63 -7.53; Ru 4.21 -2.39 -7.52; Ti 0.71 -3.34 8.37; Ti 2.25 2.50 8.39; Ti -3.58 1.01 8.34; Ru -5.26 -0.06 -7.49; Ru -2.53 4.63 -7.52; N 5.60 1.50 7.16; N 3.95 -4.24 7.21; Ti 4.37 0.33 8.34; Ti 3.56 -2.56 8.38; Ru -1.19 0.70 -9.63; Ru 1.51 0.73 -9.63; Ru -7.98 4.67 -3.24; Ru 0.18 -1.62 -9.66; Ru -6.61 5.43 -5.35; Ru -7.97 3.09 -5.35; Ru -2.52 -1.65 -9.64; Ru 0.17 3.06 -9.65; Ru 2.87 -1.59 -9.63; Ru -6.60 2.30 -7.50; Ru -5.23 4.65 -7.51; Ru -3.88 0.69 -9.58; Ti 2.74 -5.47 8.39; Ru -2.52 3.06 -9.62; Ti -5.61 3.15 8.34; N 6.87 -3.57 7.21; Ru 0.30 1.47 10.60; Ti 6.42 -1.91 8.39; Ru -1.11 -0.79 10.70; Ti 7.28 -5.25 5.99; Ru 1.57 -0.91 10.70; Ru -2.48 1.49 10.59; Ru -5.24 -1.62 -9.61; Ru 2.96 1.46 10.60; Ru -1.17 5.42 -9.65; Ti 5.60 -4.75 8.37; Ru 0.13 -3.17 10.70; Ru -5.20 3.08 -9.58; Ru 4.23 -0.86 10.59; Ru 2.82 -3.27 10.60; Ru -6.60 0.74 -9.58; Ru -3.86 5.43 -9.63; Ru -7.94 4.64 -7.52; Ru -9.32 5.42 -5.35; Ru 1.48 -5.56 10.60; Ru 5.60 1.50 10.61; Ru 5.56 -3.19 10.57; Ti 8.52 -4.07 8.38; Ru 4.28 -5.57 10.57; Ru 6.96 -0.77 10.60; Ru -7.93 3.08 -9.62; Ru -6.55 5.40 -9.63; Ru 8.28 -3.08 10.60; Ru 6.98 -5.49 10.57; Ru -9.28 5.40 -9.64; Ru 9.66 -5.50 10.59"}, "run_times": ["relaxations with the learned potential PET-MAD, which propose the guest's sites, 3 runs (96 to 187 atoms): 95 to 553 s each on 16 vCPUs (AMD EPYC, Intel Xeon).", "r²SCAN relaxation, 5 runs (96 to 187 atoms): 80 to 395 s each on 8 vCPUs (AMD EPYC).", "r²SCAN single point, with a search for lower electronic states, in the DFT code, 3 runs (96 to 97 atoms): 664 to 996 s each on 8 vCPUs (AMD EPYC).", "PBEsol stresses of the perfect crystal, for its lattice, in the DFT code (2 atoms): 13 s on 16 vCPUs (AMD EPYC).", "PBEsol single point, with a search for lower electronic states, in the DFT code, 2 runs (96 to 97 atoms): 510 to 578 s each on 8 vCPUs (AMD EPYC).", "RPBE stresses of the perfect crystal, for its lattice, in the DFT code (2 atoms): 13 s on 16 vCPUs (AMD EPYC).", "RPBE single point, with a search for lower electronic states, in the DFT code, 2 runs (96 to 97 atoms): 440 to 588 s each on 8 vCPUs (AMD EPYC).", "r²SCAN relaxation, 8 runs (187 to 188 atoms): 268 to 453 s each on 16 vCPUs (AMD EPYC, Intel Xeon).", "r²SCAN single point, with a search for lower electronic states, in the DFT code, 5 runs (187 to 188 atoms): 74 to 167 s each on one H200.", "r²SCAN single point, with a search for lower electronic states, in the DFT code, 5 runs (188 atoms): 1,637 to 2,033 s each on 16 vCPUs (AMD EPYC, Intel Xeon).", "r²SCAN single point, with a search for lower electronic states, in the DFT code, in which at least one calculation stopped for want of memory (188 atoms): 1,768 s on 16 vCPUs (AMD EPYC).", "PBEsol single point, with a search for lower electronic states, in the DFT code, 4 runs (187 to 188 atoms): 44 to 108 s each on one H200.", "RPBE single point, with a search for lower electronic states, in the DFT code, 3 runs (188 atoms): 41 to 115 s each on one H200.", "RPBE single point, with a search for lower electronic states, in the DFT code, 2 runs (187 atoms): 42 to 76 s each on one H100.", "r²SCAN relaxation, 5 runs (187 to 188 atoms): 45 to 60 s each on one H200.", "PBEsol single point, with a search for lower electronic states, in the DFT code (187 atoms): 51 s on one H100."]}